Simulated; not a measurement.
{"formula": "Sr3Cr2NbO9", "space_group": "P-3m1", "property": "magnetocrystalline anisotropy and orbital moments", "method": {"name": "r²SCAN with spin–orbit coupling, in the projected form, by second variation", "program": "dft", "known_error": "Our tests hardly cover such a crystal, and so don't give its error. r²SCAN has no unique form for spins that can tilt. On 60 random magnets with small cells, in the DFT code but with older PAW data and coarser k-meshes, the spin–orbit part in its multicollinear form, which we trust less, differed from the projected form's by a median of 21%, and had the other sign for 6. In the projected form, second variation came within 10% of self-consistent runs for 56 of the 58 of those that had both."}, "notes": ["These values belong to the calculated collinear order, which may well not be the real one, and another order would have others.", "The anisotropy is for 0 K, and includes the dipolar energy. We haven't tested the orbital moments against measurements.", "An element's sites are numbered as they come in the structure.", "The remaining notes are on the crystal's structure and ground state.", "r²SCAN+U can choose the wrong magnetic order, or give one to a crystal that really has none."], "caution": "Some of these results are doubtful; see the notes after them.", "structure": {"cell": {"a": 5.513, "c": 6.769}, "sites": [["Sr", "1a", 0, 0, 0], ["Sr", "2d", "1/3", "2/3", 0.322], ["Cr", "2d", "1/3", "2/3", 0.8425], ["Nb", "1b", 0, 0, 0.5], ["O", "3e", 0.5, 0, 0], ["O", "6i", 0.1683, 0.8317, 0.669]], "relaxed_in": "r²SCAN+U (U = 1 eV on Cr)", "starting_structure": "a calculated one from the Alexandria database"}, "values": {"anisotropy_constant_MJ_per_m3": 0.34, "anisotropy_energy_meV_per_magnetic_atom": 0.19, "easy_axis": "[1 0.54 −0.44]", "hard_axis": "[0.96 −0.90 1]", "direction_is_clear_of_the_known_error": null, "orbital_moments_μB": {"spins along [1 0.54 −0.44]": {"Cr": -0.048, "O1": 0.015}, "spins along [0.42 1 0.52]": {"Cr": -0.036, "O1": -0.002}}}, "ground_state": {"method": "r²SCAN+U", "program": "dft", "energy_above_hull_meV_per_atom": 17, "magnetic_order": "antiferromagnetic"}, "notes_on_the_results": {"notes": ["In the calculated order, spins are opposed in 2/3 of the Cr–Cr pairs at 3.83 Å and in 2/3 at 5.51 Å. The real crystal's pattern can be another.", "These values may be far off, even in sign, since it is an insulator whose Cr has 2 of one spin's d orbitals, and none of the other's, over 80% full.", "Spin–orbit coupling is added to the collinear state by second variation. In r²SCAN the spin moments within atomic spheres are Cr ±1.94; O1 ±0.06 and 0.00 μB. This calculation leaves out the U, so its moments and gap differ from the ground state's. Without spin–orbit coupling, and on a rough k-mesh, the gap is about 0.2 eV.", "The easiest direction comes out as [1 0.54 −0.44]. Spins along [0.42 1 0.52] cost 0.187 meV per magnetic atom more, and along [0.96 −0.90 1], the hardest, 0.367. The barrier between the first two is K = 0.337 MJ/m³, to within about 0.002 from the k-points and their smearing. In our tests on insulators semilocal functionals have missed by as much as this K, so which direction is easiest is in some doubt. The order has less symmetry than the crystal, and this is for the domain whose spins are reversed by the shortest step along [110] and kept by that along b.", "In meV per magnetic atom, the energy along [0.42 1 0.52] less that along [1 0.54 −0.44] is made of +0.177 from spin–orbit coupling in second variation and +0.010 from the dipolar fields between the atoms (without a sample's shape). Half the change in each element's spin–orbit energy is Sr −0.015, Cr +0.150, Nb +0.006, O +0.035. That splits what two elements cause together equally between them, and would add up to the first part if second order were exact.", "Orbital moments are means over a site's atoms, projected on orthogonalised (Löwdin) atomic orbitals, in second variation, and positive where parallel to the atom's spin.", "The dipolar part is summed over the spin density of the run without spin–orbit coupling. It leaves out each atom's field on itself, taking an atom to be all the points that lie nearest to it.", "In its projected form, r²SCAN sees the spin density only along the direction that is being tested, so a tilt of the spins away from that direction has no exchange field.", "The finest k-mesh has 360 points, with a smearing of 0.05 eV. The directions are compared by their free energies at that smearing. The PAW data and the cutoff, of 594 eV, are the defaults of the DFT code.", "The remaining notes are on the crystal's structure and ground state.", "The pattern of the opposed spins is in doubt, since the order that was lowest in rougher runs seems to lack a change of structure by which the ground state gained.", "In its magnetic order, a distortion strains the crystal by up to 1.0% and shifts atoms by up to 0.05 Å, which is averaged out in the structure that is given.", "In our tests on oxides of tetravalent or pentavalent Cr, so narrow a gap in r²SCAN with a U was typically a quarter of HSE06's. So it may be several times too narrow, though the only one that we could set against measurement was too wide."]}, "run_times": {"this_property": ["r²SCAN single point (30 atoms, 45 k-points, spin-polarised): 30 s on 8 vCPUs (Intel Xeon).", "NumPy and SciPy, dipolar sum over the spin density: 16 s on 8 vCPUs (Intel Xeon).", "r²SCAN single point with force-theorem magnetic anisotropy, continued from the converged state (30 atoms, 45 k-points, 360-point k-mesh for the non-self-consistent bands, spin-polarised): 6.2 min on 8 vCPUs (Intel Xeon).", "Together these used 56 vCPU-minutes."]}}